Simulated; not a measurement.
{"formula": "C13H12Cl2N4OPb", "space_group": "P-1", "property": "one free layer's structure and bands, and the energy to peel it off the crystal", "method": {"name": "r²SCAN+rVV10, with HSE06 for the gap that is marked so", "program": "dft", "known_error": "In our tests its exfoliation energies lay within the wide scatter of measurements for three crystals and 35% under the one measurement for a fourth, the gaps of 11 monolayers were on average a fifth narrower than tunnelling spectra give on a substrate (which itself narrows them), and the ionisation energies of three dichalcogenides were within 0.15 eV of the usual values on a substrate, so that with the narrow gaps their affinities came out 0.4 to 0.6 eV too large, while wide-gap BN's ionisation energy was 1.5 eV too small. Those tests were all without HSE06."}, "notes": ["Energies are for each Å² that the layer has in the crystal.", "The layers touch through hydrogen atoms and may be held by hydrogen bonds, which hold none of the crystals in our tests.", "Here k is in the reciprocal vectors of the layer's cell.", "The layer's other figures leave out spin–orbit coupling.", "The shortest contact between the crystal's layers is H–Cl.", "The layer was relaxed with about 14 Å of vacuum between its images, keeping its symmetry, and wasn't tested for distortions or unstable vibrations. Its cell is converged to about 0.3% by its stress, with any steps made between relaxations in fixed cells.", "The space group and the ground state are the bulk crystal's, as are the sizes of the errors in the later notes, though their warnings about the method hold for the layer too.", "The remaining notes are on the crystal's structure and ground state.", "The gap in r²SCAN+rVV10 is typically 20 to 30% too narrow, by our tests."], "caution": "Some of these results are doubtful; see the notes after them.", "structure": {"free_layer": {"layer_group_in_its_standard_setting": "p-1", "cell": {"a": 9.021, "b": 10.069, "gamma": 105.2}, "columns": ["element", "x", "y", "height_Å"], "atoms": [["Pb", 0.8483, 0.853, -1.06], ["Pb", 0.1517, 0.147, 1.06], ["C", 0.608, 0.1102, -4.174], ["C", 0.6962, 0.0324, -3.577], ["C", 0.5283, 0.1796, -3.367], ["C", 0.3667, 0.5936, -2.341], ["C", 0.8956, 0.3979, -2.024], ["C", 0.5402, 0.17, -1.983], ["C", 0.9691, 0.3056, -1.477], ["C", 0.6292, 0.0875, -1.474], ["C", 0.8035, 0.4533, -1.207], ["C", 0.3098, 0.5259, -1.04], ["C", 0.4633, 0.2394, -0.999], ["C", 0.1357, 0.6781, -0.596], ["C", 0.2149, 0.5848, -0.14], ["C", 0.7851, 0.4152, 0.14], ["C", 0.8643, 0.3219, 0.596], ["C", 0.5367, 0.7606, 0.999], ["C", 0.6902, 0.4741, 1.04], ["C", 0.1965, 0.5466, 1.207], ["C", 0.3708, 0.9125, 1.474], ["C", 0.0309, 0.6944, 1.477], ["C", 0.4598, 0.83, 1.983], ["C", 0.1044, 0.6021, 2.024], ["C", 0.6333, 0.4064, 2.341], ["C", 0.4717, 0.8204, 3.367], ["C", 0.3038, 0.9676, 3.577], ["C", 0.392, 0.8898, 4.174], ["O", 0.5569, 0.8007, -0.164], ["O", 0.4431, 0.1993, 0.164], ["N", 0.7058, 0.0213, -2.251], ["N", 0.42, 0.3519, -1.445], ["N", 0.3373, 0.4128, -0.629], ["N", 0.9543, 0.2696, -0.189], ["N", 0.0457, 0.7304, 0.189], ["N", 0.6627, 0.5872, 0.629], ["N", 0.58, 0.6481, 1.445], ["N", 0.2942, 0.9787, 2.251], ["H", 0.6005, 0.1143, -5.252], ["H", 0.759, 0.9744, -4.161], ["H", 0.455, 0.2371, -3.816], ["H", 0.3071, 0.5333, -3.187], ["H", 0.9096, 0.4268, -3.069], ["H", 0.4902, 0.6051, -2.459], ["H", 0.3506, 0.6965, -2.407], ["H", 0.4556, 0.3928, -2.352], ["H", 0.0411, 0.2569, -2.069], ["H", 0.1418, 0.7113, -1.631], ["H", 0.7463, 0.5263, -1.616], ["H", 0.6389, 0.0757, -0.402], ["H", 0.3611, 0.9243, 0.402], ["H", 0.2537, 0.4737, 1.616], ["H", 0.8582, 0.2887, 1.631], ["H", 0.9589, 0.7431, 2.069], ["H", 0.5444, 0.6072, 2.352], ["H", 0.6494, 0.3035, 2.407], ["H", 0.5098, 0.3949, 2.459], ["H", 0.0904, 0.5732, 3.069], ["H", 0.6929, 0.4667, 3.187], ["H", 0.545, 0.7629, 3.816], ["H", 0.241, 0.0256, 4.161], ["H", 0.3995, 0.8857, 5.252], ["Cl", 0.7914, 0.7118, -3.377], ["Cl", 0.1304, 0.0215, -1.83], ["Cl", 0.8696, 0.9785, 1.83], ["Cl", 0.2086, 0.2882, 3.377]], "relaxed_in": "r²SCAN+rVV10"}, "bulk_crystal": {"cell": {"a": 7.893, "b": 8.552, "c": 10.853, "alpha": 101.6, "beta": 92.59, "gamma": 94.77}, "sites": [["Pb", "2i", 0.1238, 0.1587, 0.163], ["C", "2i", 0.0049, 0.7823, 0.436], ["C", "2i", 0.0629, 0.8537, 0.3387], ["C", "2i", 0.1192, 0.6955, 0.5031], ["C", "2i", 0.123, 0.5363, 0.7743], ["C", "2i", 0.1632, 0.1991, 0.5324], ["C", "2i", 0.1767, 0.3738, 0.9305], ["C", "2i", 0.1942, 0.0479, 0.6935], ["C", "2i", 0.2437, 0.4513, 0.8396], ["C", "2i", 0.2634, 0.1139, 0.5979], ["C", "2i", 0.2755, 0.6388, 0.4425], ["C", "2i", 0.4134, 0.4344, 0.8124], ["C", "2i", 0.4286, 0.2673, 0.9639], ["C", "2i", 0.4936, 0.6593, 0.1247], ["O", "2i", 0.0274, 0.461, 0.1986], ["N", "2i", 0.0335, 0.0635, 0.7237], ["N", "2i", 0.0735, 0.6736, 0.6118], ["N", "2i", 0.183, 0.5999, 0.6779], ["N", "2i", 0.2669, 0.2852, 0.9914], ["H", "2i", 0.0448, 0.3815, 0.9525], ["H", "2i", 0.1931, 0.8474, 0.311], ["H", "2i", 0.2152, 0.2511, 0.4574], ["H", "2i", 0.2499, 0.6051, 0.3407], ["H", "2i", 0.2691, 0.9808, 0.7473], ["H", "2i", 0.3114, 0.6275, 0.6738], ["H", "2i", 0.3144, 0.5342, 0.4757], ["H", "2i", 0.3825, 0.7319, 0.4651], ["H", "2i", 0.3613, 0.6753, 0.1417], ["H", "2i", 0.3939, 0.0972, 0.5752], ["H", "2i", 0.4737, 0.4939, 0.7442], ["H", "2i", 0.4974, 0.1931, 0.015], ["Cl", "2i", 0.187, 0.8778, -0.004], ["Cl", "2i", 0.4519, 0.1969, 0.2926]], "relaxed_in": "r²SCAN+rVV10", "starting_structure": "a measured one from the Crystallography Open Database"}}, "values": {"exfoliation_energy_meV_per_Å2": 21.0, "exfoliation_energy_meV_per_atom": 29, "exfoliation_energy_without_relaxing_the_layer_meV_per_Å2": 27.4, "layer_band_gap_eV": 2.26, "layer_gap_is_direct": null, "layer_least_direct_gap_eV": 2.27, "layer_least_direct_gap_at": "k = (0.5, −0.5)", "layer_band_gap_hse06_eV": 3.04, "layer_band_gap_with_spin_orbit_eV": 2.25, "layer_ionisation_energy_eV": 5.54, "layer_electron_affinity_eV": 3.28, "layer_magnetic_order": "none", "layer_thickness_between_outermost_nuclei_Å": 10.5, "layer_strain_when_freed_percent": {"least": -8.8, "greatest": 5.7}, "layer_spacing_in_the_crystal_Å": 7.85, "shortest_contact_between_layers_Å": 2.27}, "ground_state": {"method": "r²SCAN+rVV10", "program": "dft", "energy_above_hull_meV_per_atom": 222, "magnetic_order": "none"}, "notes_on_the_results": {"notes": ["The layer changes its shape when it's freed, with atoms moving by up to 1.2 Å.", "The layer's gap comes out indirect, with its valence top at k = (0.5, −0.5) and its conduction bottom at k = (0.5, 0), but by under 0.1 eV, too little for the method to settle.", "In HSE06, by the DFT code, at the same positions and without spin–orbit coupling, the layer's gap is 3.04 eV, direct or nearly so. The crystal's gap in HSE06 is 3.16 eV.", "In the DFT code's r²SCAN+rVV10, the layer's gap is 2.25 eV with spin–orbit coupling and 2.26 eV without."]}, "run_times": {"this_property": ["r²SCAN+rVV10 single point, 11 runs (66 atoms): from 12 s to 22 s (both of those: 36 k-points) on 16 vCPUs (AMD EPYC), summing to 3.2 min.", "r²SCAN+rVV10 relaxation in a fixed cell, 11 runs (66 atoms): from 50 s (36 k-points, 11 steps) to 2.5 min (9 k-points, cell with vacuum, 27 steps) on 16 vCPUs (AMD EPYC), summing to 18 min.", "r²SCAN+rVV10 single point with band energies, 6 runs (66 atoms, cell with vacuum): from 25 s (6 k-points, bands at 15 k-points) to 1.9 min (6 k-points, bands at 75 k-points) on 16 vCPUs (AMD EPYC), summing to 6.5 min.", "HSE06 single point with band energies, 2 runs (66 atoms): 28 s (12 k-points, bands at 1 k-point) and 52 s (4 k-points, bands at 2 k-points, cell with vacuum) on 32 vCPUs (AMD EPYC).", "r²SCAN+rVV10+SOC single point with band energies (66 atoms, 6 k-points, bands at 13 k-points, cell with vacuum): 60 s on 16 vCPUs (AMD EPYC).", "Together these used 8.3 vCPU-hours."]}}